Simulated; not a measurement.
{"formula": "K2LiRuF6", "space_group": "I4/mmm", "property": "Mössbauer parameters", "of": {"nucleus": "99Ru"}, "method": {"name": "r²SCAN", "program": "dft", "known_error": "In our tests its isomer shifts missed 11 measured ones by 0.06 mm/s on average, of a range of 1.9."}, "notes": ["The parameters are for atoms at rest. Velocities are for the γ ray of 89.4 keV. The coupling is eQVzz, for the excited level's tabulated quadrupole moment Q of +231 mb (Stone, IAEA, INDC(NDS)-0833, 2021).", "The hyperfine field rests on the calculated magnetic order, leaves out its orbital and dipolar parts, which can be as large, and isn't given as a value. In our tests on two oxides, with parallel spins, it was 0.9 and 2.9 times the measured one.", "The isomer shift is against Ru metal, from the density at the nucleus by a straight line that is fitted to the measured shifts of 11 sites. Four of those are complex ions, which we calculated in salts of our own choice. We haven't compared this nucleus's calculated couplings with measured ones.", "The gradients are those of the magnetic state, whose order, uneven filling of the orbitals or slight distortion can give a site a gradient or an asymmetry that the structure's symmetry forbids.", "The gradient at Ru depends on how its open d shell is filled, which spin–orbit coupling, left out here, can change. In our tests on four salts of Fe with nearly degenerate d orbitals, the splittings were mostly 1.6 to 3 times too large.", "The remaining notes are on the crystal's structure and ground state.", "r²SCAN can choose the wrong magnetic order, or give one to a crystal that really has none."], "caution": "The crystal's structure or ground state is in some doubt; see the notes after the results.", "structure": {"cell": {"a": 5.657, "c": 8.152}, "sites": [["K", "4d", 0, 0.5, 0.25], ["Li", "2a", 0, 0, 0], ["Ru", "2b", 0, 0, 0.5], ["F", "4e", 0, 0, 0.2492], ["F", "8h", 0.2527, 0.2527, 0]], "relaxed_in": "r²SCAN", "starting_structure": "a calculated one from the Open Quantum Materials Database"}, "values": {"sites": {"Ru": {"isomer_shift_mm_per_s": -0.75, "quadrupole_coupling_mm_per_s": -1.83, "Vzz_1e21_V_per_m2": -23.6, "asymmetry": 0, "Vzz_axis": "along c (towards a neighbouring F)", "contact_hyperfine_field_T": null}}}, "ground_state": {"method": "r²SCAN", "program": "dft", "energy_above_hull_meV_per_atom": 0, "magnetic_order": "antiferromagnetic"}, "notes_on_the_results": {"notes": ["At Ru the calculation gives a contact hyperfine field of size 23.4 T.", "By Löwdin's projections, Ru's d orbitals hold 6.28 electrons, and dxy + dx²−y² − (dxz + dyz)/2 − dz² is −0.77, with z along the axis of Vzz. These counts move charge from anions to cations, so they compare only between sites with like neighbours, and to about 0.03 electron. A positive imbalance makes Vzz more positive, but uneven p orbitals, which aren't counted, often outweigh it.", "The remaining notes are on the crystal's structure and ground state.", "The crystal's relaxation began in space group I4/m with 10 atoms in the primitive cell, and ended within 0.03 Å of the higher symmetry of space group I4/mmm.", "Without a U, the gap in r²SCAN of a compound with moments on an open d shell can be several times too narrow.", "The ground state leaves out spin–orbit coupling, which is strong on Ru, and can change or remove the moments, and with them the order and any gap."]}, "run_times": {"this_property": ["r²SCAN single point with electric field gradients (20 atoms, 216 k-points, spin-polarised): 19 s on 16 vCPUs (AMD EPYC).", "r²SCAN single point (20 atoms, 216 k-points, spin-polarised): 26 s on 16 vCPUs (AMD EPYC).", "Together these used 12 vCPU-minutes."]}}